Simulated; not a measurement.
{"formula": "HfRh3Ge2", "space_group": "P6_3/mmc", "property": "relaxed structure and formation energy", "method": {"name": "r²SCAN", "program": "dft", "known_error": "On alloys and other crystals with few anions or none in our tests, it missed measured formation enthalpies by 0.05 eV per atom and volumes by 1.5% on average. Its competing phases and elements may have used any of our builds. Put on one zero, their energies agreed within 0.13 meV per atom in nine of ten, but about one magnetic run in fifty ended in another state."}, "notes": ["A learned potential took the relaxation's first steps, and DFT finished it. No distortion of lower symmetry was looked for, except any that an order of spins or orbitals brings, so the crystal may be unstable against one.", "The values with spin–orbit coupling rest on a further run, with no atom moved. All the others leave it out.", "The hull is built from a list of measured and predicted phases of these elements, in the same method. Most of those were relaxed by a learned potential and then loosely by DFT, which in a few left the potential's cell as it was.", "In our tests the cohesive energies of 22 transition metals missed by 0.4 eV per atom on average, and a compound carries its elements' errors in proportion.", "The states at the Fermi level are averaged over about 0.1 eV.", "A label such as Rh1 counts that element's sites, in the structure's order.", "The formation energy is relative to hcp Hf, fcc Rh and diamond Ge.", "Our list of phases has no other structure of this formula, so none was compared."], "structure": {"cell": {"a": 4.244, "c": 11.651}, "sites": [["Hf", "2b", 0, 0, 0.25], ["Rh", "2a", 0, 0, 0], ["Rh", "4f", "1/3", "2/3", 0.1262], ["Ge", "4f", "1/3", "2/3", 0.5932]], "relaxed_in": "r²SCAN", "before_relaxation": {"source": "a calculated one from the Alexandria database", "space_group": "P6_3/mmc", "cell": {"a": 4.281, "c": 11.702}, "sites": [["Hf", "2b", 0, 0, 0.25], ["Rh", "2a", 0, 0, 0], ["Rh", "4f", "1/3", "2/3", 0.127], ["Ge", "4f", "1/3", "2/3", 0.595]]}}, "values": {"formation_energy_eV_per_atom": -0.786, "energy_above_hull_meV_per_atom": 9, "cohesive_energy_eV_per_atom": 5.86, "band_gap_eV": 0.0, "states_at_fermi_level_per_eV_per_atom": 0.26, "unenhanced_sommerfeld_coefficient_mJ_per_K2_per_mol_of_atoms": 0.61, "density_g_per_cm3": 11.56, "volume_Å3_per_atom": 15.14, "magnetic_order": "none", "formation_energy_with_spin_orbit_eV_per_atom": -0.784, "band_gap_with_spin_orbit_eV": 0.0, "states_at_fermi_level_with_spin_orbit_per_eV_per_atom": 0.26, "dimensions_of_bonding": 3, "is_polar": false, "nearest_neighbours_Å": {"Rh–Ge": 2.48, "Hf–Rh": 2.84}, "neighbours": {"Hf": "8 Rh (6 at 2.84 and 2 at 2.91 Å) and 6 Ge at 3.06 Å", "Rh1": "6 Ge at 2.68 Å, 6 Rh at 2.86 Å and 2 Hf at 2.91 Å", "Rh2": "4 Ge (3 at 2.48 and 1 at 2.56 Å), 3 Hf at 2.84 Å and 4 Rh (3 at 2.86 and 1 at 2.88 Å)", "Ge": "7 Rh (3 at 2.48, 1 at 2.56 and 3 at 2.68 Å) and 3 Hf at 3.06 Å"}, "shortest_distances_of_other_pairs_Å": {"Ge–Ge": 3.27}, "lowest_mixture_of_other_formulas": [{"formula": "Hf4Rh7Ge6", "space_group": "Im-3m", "share_of_atoms": 0.405, "formation_energy_eV_per_atom": -0.866, "structure_is_by_analogy": true}, {"formula": "RhGe", "space_group": "Pnma", "share_of_atoms": 0.309, "formation_energy_eV_per_atom": -0.558, "structure_is_from": "the Materials Project"}, {"formula": "Hf2Rh5Ge", "space_group": "Pbam", "share_of_atoms": 0.286, "formation_energy_eV_per_atom": -0.948, "structure_is_from": "Alexandria"}], "energy_above_that_mixture_meV_per_atom": 9}, "notes_on_the_results": {"notes": ["The relaxed crystal is itself among the listed phases, one from Alexandria.", "No lower state came from starting with parallel spins."]}, "run_times": {"relaxation_and_ground_state": ["The learned potential PET-MAD, first guess at the structure, which DFT may not use (12 atoms): 23 s on 4 vCPUs (AMD EPYC).", "r²SCAN single point, 5 runs (12 atoms): from 8 s (54 k-points, spin-polarised) to 35 s (720 k-points) on 4 vCPUs, summing to 91 s.", "r²SCAN relaxation (12 atoms, 324 k-points, 5 steps): 15 s on 4 vCPUs (Intel Xeon 6975P-C).", "r²SCAN single point with band energies (12 atoms, 324 k-points, bands at 128 k-points): 26 s on 4 vCPUs (Intel Xeon 6975P-C).", "r²SCAN single point with density of states (12 atoms, 147 k-points, 1,176-point k-mesh for the density of states): 14 s on 4 vCPUs (AMD EPYC 9R45).", "r²SCAN+SOC single point with density of states (12 atoms, 147 k-points, 1,176-point k-mesh for the density of states): 34 s on 16 vCPUs (AMD EPYC).", "Together these used 20 vCPU-minutes."]}}